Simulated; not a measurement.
{"formula": "Rb4NiSbCl12", "space_group": "Cmmm", "property": "refractive index and optical absorption", "method": {"name": "r²SCAN+U+rVV10 by independent particles, moved to HSE06's gap, without excitons, local fields, phonons or spin–orbit coupling", "program": "dft", "known_error": "We have no test on magnets, and in our tests on 54 other crystals with direct gaps over 1.2 eV, it missed the refractive index measured below the gap by 3% on average."}, "notes": ["HSE06 can hold up moments and open a false gap in a compound that is really a metal, as many with one d electron or a mixed valence are.", "The onsets share the error of HSE06's gap. In our tests on 44 magnetic insulators of 3d metals, HSE06 missed the measured gap, mostly an edge of absorption, by 0.7 eV on average, and was usually too wide.", "Coordinates of k are in the reciprocal axes of the conventional cell.", "The remaining notes are on the crystal's structure and ground state.", "In our tests on five chlorides and bromides, the gap in r²SCAN with a U was up to 1.5 eV too narrow.", "r²SCAN+U+rVV10 can choose the wrong magnetic order, or give one to a crystal that really has none.", "With a U, an order of the d orbitals can distort a crystal far more than it really does."], "caution": "Some of these results are doubtful; see the notes after them.", "values": {"refractive_index_at_long_wavelengths": 2.06, "electronic_permittivity": 4.23, "refractive_index_at_589_nm": 1.58, "refractive_index_at_589_nm_by_polarisation": {"along a": 1.17, "along b": 1.62, "along c": 1.91}, "birefringence_at_long_wavelengths": 0.279, "birefringence_at_589_nm": 0.746, "abbe_number": null, "onset_of_direct_absorption_at_1_per_μm_eV": 1.28, "onset_above_band_gap_eV": 0.07, "onset_of_direct_absorption_at_10_per_μm_eV": 1.29, "direct_absorption_at_589_nm_per_μm": 11, "efficiency_of_an_ideal_solar_cell_0.5_μm_thick_by_direct_absorption_percent": 28.0}, "structure": {"cell": {"a": 9.721, "b": 9.973, "c": 9.934}, "sites": [["Rb", "8m", 0.25, 0.25, 0.2217], ["Ni", "2a", 0, 0, 0], ["Sb", "2c", 0.5, 0, 0.5], ["Cl", "4g", 0.2311, 0, 0], ["Cl", "4h", 0.2544, 0, 0.5], ["Cl", "4i", 0, 0.246, 0], ["Cl", "4j", 0, 0.2598, 0.5], ["Cl", "4k", 0, 0, 0.234], ["Cl", "4l", 0, 0.5, 0.2595]], "relaxed_in": "r²SCAN+U+rVV10 (U = 2.4 eV on Ni)", "starting_structure": "a guess, made by putting other elements into another crystal's structure, and relaxing or resizing it with learned potentials"}, "ground_state": {"method": "r²SCAN+U+rVV10", "program": "dft", "energy_above_hull_meV_per_atom": 13, "magnetic_order": "ferromagnetic", "kind_of_order_is_decided_in_this_method": false}, "notes_on_the_results": {"notes": ["Every transition is moved up by 0.92 eV, which makes the least direct gap 1.28 eV, as in HSE06. The band gap in HSE06 is 1.20 eV, and without phonons nothing is absorbed between the two. The calculated cell is nearly 4 copies of a smaller one, whose bands it folds together, so the least direct gap here may be an indirect gap of that smaller cell.", "The transition across r²SCAN+U+rVV10's least direct gap, at a point near k = (0.47, 0, 0) in this cell's folded zone, is weak: its Kane energy 2|p|²/m is 0.15 eV, as a mean over polarisations (0.44 along a, 0.00 along b and 0.00 along c). No transition at that point up to 3.0 eV higher has a mean Kane energy of 1 eV. But absorption is strong just above that gap, so the transition across the least direct gap doesn't describe the edge.", "The polarisations' onsets lie close together: their spread, from where one reaches 1 per μm to where all do, is 0.02 eV.", "Up to 8 eV, the mean ε₂, smoothed by 0.1 eV, has 6 peaks, of which the lowest in energy and the most prominent are 4.8 at 1.4 eV, 1.7 at 2.0 eV, 1.8 at 4.2 eV and 3.2 at 7.6 eV.", "Light of 589 nm lies above the direct gap, so the index there is the real part of a complex one, which we haven't tested and which can change fast with the wavelength. The mean index doesn't rise from 656 nm to 486, where it is 2.03 and 1.75, so it has no Abbe number.", "Sunlight (AM1.5G) offers 39.9 mA/cm² above the band gap of 1.20 eV, of which a film 500 nm thick on a mirror, with no reflection at its front, absorbs 33.7 by direct transitions. With only the radiative loss of a perfect absorber with that gap, a film's efficiency would be 28.0%. That is as uncertain as the absorption near the edge.", "The shift exceeds the gap that it corrects, so the strength of the absorption near the edge is uncertain. Where that absorption is strong, the index is uncertain too, even at long wavelengths. In a magnet one shift for all transitions is crude, and those within an ion's own shell, which colour many such crystals, are missing. If p, d or f levels of Sb form a band edge, spin–orbit coupling mixes them, which can brighten a weak or forbidden transition, though not one that parity forbids.", "The remaining notes are on the crystal's structure and ground state.", "The crystal's relaxation began in space group P4/mmm with 18 atoms in the primitive cell, and didn't keep that symmetry.", "The magnetic order is undecided, since the lowest states are too close to rank with confidence."]}, "run_times": {"this_property": ["HSE06 single point with band energies (18 atoms, 3×3×3 k-mesh, bands at 8 k-points, spin-polarised): 89 s on 16 vCPUs (Intel Xeon).", "r²SCAN+U+rVV10 single point with independent-particle optics (18 atoms, 108 k-points, 169 bands, k·p interpolation between the k-points, spin-polarised): 3.1 min on 16 vCPUs (Intel Xeon).", "r²SCAN+U+rVV10 single point with independent-particle optics (18 atoms, 108 k-points, 1 k-point for the optics, 28 empty bands, spin-polarised): 1.9 min on 16 vCPUs (Intel Xeon).", "Together these used 1.7 vCPU-hours."]}}